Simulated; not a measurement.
{"conductor": "Co (fcc)", "space_group": "Fm-3m (225)", "shape": "a free-standing wire along [110]", "atoms_in_the_bare_cut's_repeat": "Co14", "nominal_diameter_nm_at_PBEsol's_lattice": 0.87, "series": ["The wires of Co (fcc) along [110]", "Conductors' bare wires of about 0.8 nm in diameter"], "about": "The ballistic conductance counts the channels that are open along the current, with the atoms at rest. It's the most that this perfect periodic structure could pass, with ideal contacts, and isn't a resistivity: a real line conducts far less once it's longer than a mean free path, and roughness can scatter its surface's states most.", "method": "Plane-wave PAW DFT in VASP, in PBEsol, r²SCAN and RPBE, at 450 eV, with the datasets Co, about 11 Å of vacuum and no dipole correction. The structure is PBEsol's, and in r²SCAN and RPBE it's scaled evenly to that method's own bulk volume, without being relaxed again. The self-consistent run, which gives the work function, has a Gaussian smearing of 0.06 eV, and k-points that span 60 Å or more. In its fixed potential we took the bands and their slopes at 74 k-points in PBEsol, on a mesh that is 3 times as fine near the Fermi level. Our own script then continued each level linearly across its cell of that mesh, found the chemical potential at 300 K, and averaged the number of open channels over the electrons' energies. The bulk's values are calculated likewise, along the same direction. The nominal diameter and cross-section are those of a cylinder that holds the conductor's atoms at the bulk's mean volume for an atom. The excess energy is at 0 K, over as much of the bulk crystal as its atoms make. 1 fΩ m² is 10⁻¹⁵ Ω m², and one quantum is 77.5 µS.", "structure_found_by": "Of the round cuts of about this diameter through the crystal, we took the one that breaks the fewest bonds for its girth, by a count of bonds and not by DFT. It keeps PBEsol's bulk lattice along its axis, in the shortest repeat. PBEsol relaxed all its atoms, both as cut and from a shaken start with no symmetry. The shaken one ended no lower, to within 6 meV, so PBEsol then relaxed the other. Longer repeats and other packings weren't searched, so it needn't be the lowest form, and a real wire might reconstruct or break up. PBEsol's relaxation has 0.1 eV of smearing, and k-points that span 80 Å or more. With those it also tried a start with parallel moments and one with mixed signs. As in the bulk, it was relaxed with moments, and the lowest state was kept. The other methods start from its moments. Each method's final run also started from larger moments, whose state is taken, with no further relaxation, if it's over 3 meV lower. PBEsol was also searched again with its final run's settings, from parallel and mixed moments, and the lowest settled state is taken if it's over 3 meV lower, in that method alone and with no further relaxation. Another magnetic order may be lower still.", "tests": "Our sums gave free electrons' exact conductance within 1% in one, two and three dimensions, but they can miscount at a node or a small gap, usually upwards, unless the mesh there is very fine. Several metals' bulk conductances are within about 1% of those that a second code, our DFT code, gave by another method, and CoSi's and CuAl2's within 3%. A finer mesh moved most tested bulks' by at most about 1%. In six wires, of Cu, Ru, Mo, NiAl, CoSi and NbAs, a cutoff of 600 eV, 5 Å more vacuum or denser k-points in the self-consistent run moved r²SCAN's conductance by at most 1.3%, its excess energy by 0.2% and its work function by 0.09 eV (2%). Two other settings matter more. ", "lab_check": "The conductance hasn't been checked against measurements. The work functions missed our check, on 24 clean faces of ten elements, in films of 1.5 nm or more, against Derry, Kern and Worth's recommended values (as arXiv:1902.07811 quotes them). On average r²SCAN's were 0.28 eV (5.9%) off, PBEsol's 0.20 eV (4.2%) and RPBE's 0.41 eV (8.7%), mostly too low, where our mark was 5%. Their changes between faces were 38 to 43% off, against a mark of 35%, though about 89% had the right sign.", "doubts": ["Some of these results are doubtful; see the notes after them."], "results": {"PBEsol": {"ballistic_conductance_along": {"[110]": {"in_quanta_of_2e2_over_h": 9.81, "per_area_of_the_cross_section_per_fOhm_m2": 1.28, "the_bulk's_per_fOhm_m2": 1.66, "over_the_bulk's": 0.771, "quanta_with_the_chemical_potential_shifted_by_eV": {"-0.2": 12.3, "-0.1": 11.3, "+0.1": 10.5, "+0.2": 11.9}, "percent_in_the_up_spin": 49, "conductivity_over_the_bulk's_if_all_states_had_one_lifetime": 0.934}}, "density_of_states_at_the_chemical_potential_per_eV_and_atom_of_the_conductor": 0.689, "the_bulk's_density_of_states": 1.17, "work_function_eV": 4.59, "excess_energy_eV_per_atom": 0.848, "excess_energy_per_nominal_surface_J_m2": 2.85, "moments_in_the_atoms'_spheres_muB": {"least": 1.63, "most": 1.8, "sum": 24.0}}, "r²SCAN": {"lengths_scaled_by": 1.0144, "ballistic_conductance_along": {"[110]": {"in_quanta_of_2e2_over_h": 10.7, "per_area_of_the_cross_section_per_fOhm_m2": 1.36, "the_bulk's_per_fOhm_m2": 1.3, "over_the_bulk's": 1.05, "quanta_with_the_chemical_potential_shifted_by_eV": {"-0.2": 10.0, "-0.1": 10.5, "+0.1": 10.2, "+0.2": 10.1}, "percent_in_the_up_spin": 47, "conductivity_over_the_bulk's_if_all_states_had_one_lifetime": 1.01}}, "density_of_states_at_the_chemical_potential_per_eV_and_atom_of_the_conductor": 0.755, "the_bulk's_density_of_states": 0.623, "work_function_eV": 4.46, "excess_energy_eV_per_atom": 0.82, "excess_energy_per_nominal_surface_J_m2": 2.67, "moments_in_the_atoms'_spheres_muB": {"least": 1.85, "most": 1.98, "sum": 26.7}}, "RPBE": {"lengths_scaled_by": 1.0254, "ballistic_conductance_along": {"[110]": {"in_quanta_of_2e2_over_h": 10.6, "per_area_of_the_cross_section_per_fOhm_m2": 1.31, "the_bulk's_per_fOhm_m2": 1.59, "over_the_bulk's": 0.824, "quanta_with_the_chemical_potential_shifted_by_eV": {"-0.2": 12.4, "-0.1": 11.6, "+0.1": 10.1, "+0.2": 11.1}, "percent_in_the_up_spin": 47, "conductivity_over_the_bulk's_if_all_states_had_one_lifetime": 0.958}}, "density_of_states_at_the_chemical_potential_per_eV_and_atom_of_the_conductor": 0.838, "the_bulk's_density_of_states": 1.24, "work_function_eV": 4.29, "excess_energy_eV_per_atom": 0.666, "excess_energy_per_nominal_surface_J_m2": 2.13, "moments_in_the_atoms'_spheres_muB": {"least": 1.72, "most": 1.85, "sum": 24.92}}}, "agreement_on_the_conductance_per_area": {"[110]": {"range_across_methods_as_percent_of_their_mean": 6, "it_is": "above the bulk's in some methods, and below it in others"}}, "inside_the_wire": {"about": "In PBEsol. The shares of the conductance along [110] weigh each state by its projections on the atoms' spheres, which favour d orbitals.", "a_bond_joins_atoms_of_the_ideal_cut_within_A": 2.94, "percent_of_the_bulk's_bonds_lost": 25, "mean_change_in_a_bond's_length_percent": -1.5, "widest_distance_across_between_nuclei_A": 7.2, "percent_of_atoms_that_lost_a_bond": 71, "percent_of_the_conductance_on_those": 74}, "structure_in_PBEsol": {"repeat_A": [[2.4482, 0.0, 0.0]], "currents'_directions": {"[110]": [1.0, 0.0, 0.0]}, "atoms_A": [["Co", 0.0, 5.294, 6.908], ["Co", 1.224, 6.011, 8.939], ["Co", 0.0, 3.856, 8.94], ["Co", 1.224, 3.139, 6.909], ["Co", 1.224, 7.345, 6.946], ["Co", 1.224, 4.574, 4.987], ["Co", 0.0, 6.63, 5.019], ["Co", 0.0, 8.017, 8.904], ["Co", 1.224, 4.576, 10.862], ["Co", 1.224, 1.805, 8.903], ["Co", 0.0, 2.504, 5.006], ["Co", 0.0, 6.646, 10.842], ["Co", 0.0, 1.133, 6.944], ["Co", 0.0, 2.52, 10.83]], "their_moments_muB": [1.63, 1.66, 1.63, 1.66, 1.68, 1.68, 1.75, 1.8, 1.68, 1.68, 1.8, 1.8, 1.8, 1.75]}, "notes_on_the_results": {"doubts": ["A start with moments didn't settle or gave no result, so a lower magnetic state may be missed.", "In PBEsol a start from larger moments didn't settle or gave no result."]}, "run_times": ["PBEsol relaxation of a bulk crystal, in VASP, 2 runs (1 atoms): 10 to 25 s each on 16 vCPUs (AMD EPYC).", "PBEsol bands of a bulk crystal, in VASP (1 atoms): 62 s on 16 vCPUs (AMD EPYC).", "r²SCAN relaxation of a bulk crystal, in VASP, 2 runs (1 atoms): 33 to 88 s each on 16 vCPUs (AMD EPYC, Intel Xeon).", "r²SCAN bands of a bulk crystal, in VASP (1 atoms): 615 s on 16 vCPUs (Intel Xeon).", "RPBE relaxation of a bulk crystal, in VASP, 2 runs (1 atoms): 8 to 26 s each on 16 vCPUs (AMD EPYC, Intel Xeon).", "RPBE bands of a bulk crystal, in VASP (1 atoms): 93 s on 16 vCPUs (AMD EPYC).", "PBEsol relaxation of a wire, in VASP, 3 runs (14 atoms): 278 to 698 s each on 16 vCPUs (AMD EPYC, Intel Xeon).", "PBEsol single point of a wire, in VASP, 5 runs (14 atoms): 469 to 11,934 s each on 16 vCPUs (AMD EPYC, Intel Xeon).", "single point or bands in VASP, with no result: 7,686 s on 16 vCPUs (AMD EPYC).", "PBEsol bands of a wire, in VASP (14 atoms): 942 s on 16 vCPUs (Intel Xeon).", "PBEsol single point of a bulk crystal, in VASP (1 atoms): 160 s on 16 vCPUs (Intel Xeon).", "r²SCAN bands of a wire, in VASP (14 atoms): 2,593 s on 16 vCPUs (Intel Xeon).", "r²SCAN single point of a wire, in VASP (14 atoms): 1,985 s on 16 vCPUs (Intel Xeon).", "r²SCAN single point of a bulk crystal, in VASP (1 atoms): 451 s on 16 vCPUs (AMD EPYC).", "RPBE bands of a wire, in VASP (14 atoms): 1,379 s on 16 vCPUs (AMD EPYC).", "RPBE single point of a wire, in VASP (14 atoms): 535 s on 16 vCPUs (AMD EPYC).", "RPBE single point of a bulk crystal, in VASP (1 atoms): 153 s on 16 vCPUs (AMD EPYC)."]}